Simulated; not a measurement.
{"formula": "La2RuPdC", "space_group": "P4/mmm", "property": "orbital make-up of the electronic states", "method": {"name": "r²SCAN, with Löwdin's projections of the states", "program": "our DFT code", "known_error": "In our tests on 61 crystals, our DFT code and VASP agreed within 0.05 eV on a centre and 1 point on a share nine times in ten, but another choice of orbitals often changes a share by 10 to 60% of itself, and typically moves a centre by 0.1 eV, or by 0.3 for an early metal's d and 0.7 for a metal's p."}, "notes": ["Our DFT code projects the states on free atoms' orbitals, made orthogonal by Löwdin's method, and our own script averages over energy, so counts and shares are approximate.", "A shell's centre is the mean energy of the middle 80% of its filled states, over all its element's atoms, and its marks are the means around their 10% and 90% points. Its count includes its share of the bonds, so a formally empty shell has one too.", "Energies are from the Fermi level, and states are counted down to −12 eV, or −17 for La 5d and C 2p. A shell may have gaps between its marks, so its centre is a mean and needn't be a level. Weight in a distant band can pull a mark far out, and the centre too.", "Densities of states are of both spins, and are converged to about 5%, except beside narrow peaks and in dips. Those at the Fermi level are averaged over about 0.1 eV, so beside a steep edge they take in its tail.", "The rest of the states lies in shells that aren't named, such as most elements' outer s, or in no orbital, as between the atoms. Most metals' empty p shells aren't projected on, so their neighbours' counts and shares take in part of that weight.", "The d shell of La is wide enough to take in part of the neighbours' states, so its weight in the filled states and at the Fermi level can be too high.", "The f shell of La is empty in the free atom, so its count is mixed in from other states, and its weight in the filled states and at the Fermi level depends much on the projection."], "values": {"filled_shells": {"La 5d": {"electrons_per_atom": 1.9, "centre_eV": -2.19, "lower_mark_eV": -6.1, "upper_mark_eV": -0.5}, "La 4f": {"electrons_per_atom": 0.2, "centre_eV": -1.71, "lower_mark_eV": -4.2, "upper_mark_eV": -0.3}, "Ru 4d": {"electrons_per_atom": 7.1, "centre_eV": -2.13, "lower_mark_eV": -5.1, "upper_mark_eV": -0.7}, "Pd 4d": {"electrons_per_atom": 9.3, "centre_eV": -2.6, "lower_mark_eV": -3.0, "upper_mark_eV": -1.7}, "C 2p": {"electrons_per_atom": 3.1, "centre_eV": -3.02, "lower_mark_eV": -5.3, "upper_mark_eV": -0.6}}, "states_at_the_fermi_level_per_eV_per_atom": 0.5, "mean_states_per_eV_per_atom_in_ranges_from_the_fermi_level": {"−1.5 to 0 eV": 0.9, "−0.3 to 0 eV": 0.54, "0 to 0.3 eV": 0.47, "0 to 1.5 eV": 0.55}, "shares_at_the_fermi_level_percent": {"La 5d": 37, "Ru 4d": 27, "C 2p": 11, "Pd 4d": 7, "La 4f": 4, "the rest": 13}, "states_at_the_fermi_level_per_eV_per_atom_of_its_element": {"La 5d": 0.46, "La 4f": 0.052, "Ru 4d": 0.68, "Pd 4d": 0.18, "C 2p": 0.29}}, "structure": {"cell": {"a": 5.305, "c": 3.857}, "sites": [["La", "2e", 0, 0.5, 0.5], ["Ru", "1a", 0, 0, 0], ["Pd", "1c", 0.5, 0.5, 0], ["C", "1b", 0, 0, 0.5]], "relaxed_in": "r²SCAN", "starting_structure": "a calculated one from the Alexandria database"}, "ground_state": {"method": "r²SCAN", "program": "our DFT code", "energy_above_hull_meV_per_atom": 88, "magnetic_order": "none"}, "notes_on_the_results": {"notes": ["Within 1.5 eV of the Fermi level the density of states, per eV and atom and averaged over about 0.1 eV, is highest (1.71) at −1.35 eV. It stays above half of that from −2.18 to −1.02 eV, which reaches beyond those 1.5 eV. Within 1.5 eV of the Fermi level it is lowest (0.45) at +0.95 eV."]}, "run_times": {"this_property": ["Our DFT code, r²SCAN single point with density of states (5 atoms, 441 k-points, 2,873-point k-mesh for the density of states): 45 s on 4 vCPUs (Intel Xeon)."]}}